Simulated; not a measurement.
{"formula": "CaNb2O3(PO4)2", "space_group": "C2/c", "property": "dielectric response", "method": {"name": "r²SCAN perturbation theory, at 0 K", "program": "dft", "known_error": "In our tests against measurements, in r²SCAN, electronic permittivities under 5, in transition metals' compounds, were typically 10% off (4 crystals), and static ones from 20 to 40 were 16% off (20, mostly measured at room temperature)."}, "notes": ["The indices and the reflectance, at normal incidence, hold well below the gap and above the vibrations, and the polarisability is by Clausius and Mossotti's relation. A single permittivity is a mean over directions, and the single index and the reflectance follow from the mean electronic permittivity. The principal indices are listed lowest first, and the birefringence is their spread.", "Tensors have x along a and y in the plane of a and b, and a Born tensor is that of the atom at its site's listed position, with a row for each direction of the field. An element's sites are numbered in the structure's order.", "The listed frequencies are harmonic, at Γ and transverse, with each degenerate set given once. Stability away from Γ wasn't calculated.", "The remaining notes are on the crystal's structure and ground state.", "In a wide-gap oxide of Ti, V, Nb, Ta, Mo or W, the gap in r²SCAN is typically 0 to 15% below the measured edge of absorption, by our tests."], "structure": {"cell": {"a": 14.952, "b": 10.811, "c": 5.231, "beta": 93.72}, "sites": [["Ca", "4e", 0, 0.106, 0.25], ["Nb", "8f", 0.1246, 0.3804, 0.2377], ["P", "8f", 0.1476, 0.1671, 0.7452], ["O", "4e", 0, 0.3327, 0.25], ["O", "8f", 0.0842, 0.0689, 0.6342], ["O", "8f", 0.1117, 0.4751, 0.9267], ["O", "8f", 0.1191, 0.2141, 0.006], ["O", "8f", 0.1495, 0.2752, 0.5526], ["O", "8f", 0.2439, 0.1155, 0.7862]], "relaxed_in": "r²SCAN", "starting_structure": "a calculated one from the Materials Project"}, "values": {"static_permittivity": 21.5, "electronic_permittivity": 3.87, "ionic_permittivity": 17.6, "refractive_index": 1.97, "principal_refractive_indices": [1.916, 1.982, 2.003], "birefringence": 0.087, "reflectance_below_the_gap": 0.106, "electronic_polarisability_Å3_per_formula_unit": 24.6, "static_permittivity_tensor": [[20.2, 0, -1.8], [0, 15.5, 0], [-1.8, 0, 28.8]], "electronic_permittivity_tensor": [[3.96, 0, -0.04], [0, 3.67, 0], [-0.04, 0, 3.98]], "born_charges_e": [{"site": "Ca", "mean": 2.67, "tensor": [[2.58, 0, 0.14], [0, 3.06, 0], [-0.03, 0, 2.37]]}, {"site": "Nb", "mean": 7.4, "tensor": [[7.5, 0.09, -0.46], [-1.23, 6.58, -1.13], [0.14, 0.88, 8.13]]}, {"site": "P", "mean": 4.7, "tensor": [[4.99, -1.05, 0.35], [-0.75, 4.54, 0.02], [-0.34, -0.43, 4.57]]}, {"site": "O1", "mean": -2.95, "tensor": [[-6.15, 0, 0.3], [0, -1.53, 0], [-0.25, 0, -1.17]]}, {"site": "O2", "mean": -1.97, "tensor": [[-2.02, -0.53, -0.48], [-0.61, -2.24, -0.26], [-0.22, -0.05, -1.65]]}, {"site": "O3", "mean": -2.91, "tensor": [[-0.96, -0.23, 0.22], [-0.22, -3.29, 2.22], [0.23, 3.31, -4.48]]}, {"site": "O4", "mean": -2.29, "tensor": [[-1.61, 0.5, 0.82], [0.19, -2.33, -1.04], [0.56, -1.16, -2.94]]}, {"site": "O5", "mean": -2.36, "tensor": [[-1.3, 0.56, -0.6], [0.29, -2.71, 1.85], [-0.18, 1.64, -3.08]]}, {"site": "O6", "mean": -2.43, "tensor": [[-4.81, 0.76, -0.06], [1.52, -1.32, 0.11], [-0.05, 0.06, -1.15]]}], "infrared_active_frequencies_cm-1": [97, 127, 132, 155, 165, 181, 187, 198, 209, 214, 224, 225, 247, 253, 260, 277, 280, 288, 311, 330, 332, 382, 389, 393, 421, 422, 448, 467, 535, 543, 562, 568, 581, 620, 633, 671, 783, 971, 973, 1022, 1030, 1085, 1086, 1114, 1116], "permittivity_that_each_adds": [1.17, 0.72, 0.64, 0.03, 0.41, 0.58, 0.05, 3.77, 0.56, 1.72, 0.54, 0.15, 0.7, 1.4, 0.04, 0.0, 1.21, 0.23, 0.16, 0.01, 0.23, 0.11, 0.5, 0.1, 0.04, 0.05, 0.0, 0.02, 0.04, 0.0, 0.53, 0.21, 0.0, 0.02, 0.03, 0.62, 0.51, 0.01, 0.22, 0.02, 0.04, 0.02, 0.15, 0.01, 0.05], "other_optical_frequencies_cm-1": [65, 70, 83, 114, 119, 139, 145, 153, 165, 172, 179, 200, 207, 225, 238, 241, 252, 253, 274, 295, 305, 307, 334, 341, 381, 407, 414, 437, 447, 449, 466, 546, 548, 562, 564, 590, 597, 619, 628, 895, 939, 945, 977, 980, 1051, 1052, 1117, 1179], "highest_polar_longitudinal_frequency_cm-1": 1196}, "ground_state": {"method": "r²SCAN", "program": "dft", "energy_above_hull_meV_per_atom": 0, "magnetic_order": "none"}, "notes_on_the_results": {"notes": ["Of the 17.6 that the ions add to the mean permittivity, 3.77 comes from the vibration at 198 cm⁻¹ (kinetic energy 40% O, 33% Nb and 25% Ca) and 1.72 from that at 214 cm⁻¹ (73% O and 18% Nb). The lowest vibration that adds 0.1 or more is at 97 cm⁻¹ (40% O, 35% Ca and 22% Nb), and adds 1.17. The polar vibrations' mean frequency, weighted by what each adds and taken over inverse squares, is 194 cm⁻¹.", "The lowest optical vibration's kinetic energy is 75% O, and the highest one's 59% O and 41% P.", "The structure's symmetry forbids piezoelectricity."]}, "run_times": {"this_property": ["r²SCAN DFPT Γ-point phonons, permittivity and Born charges with their ground state (32 atoms, 30 k-points, further k-points of its own for the field's response): 2.5 min on 16 vCPUs (AMD EPYC)."]}}